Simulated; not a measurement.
{"formula": "CaMgSn6", "space_group": "P4/mmm", "property": "Mössbauer parameters", "of": {"nucleus": "119Sn"}, "method": {"name": "r²SCAN", "program": "dft", "known_error": "In our tests its isomer shifts missed 27 measured ones by 0.12 mm/s on average, and its splittings were typically a quarter off, and too large for tin(II)."}, "notes": ["The parameters are for atoms at rest. Velocities are for the γ ray of 23.87 keV. The splitting has the sign of eQVzz, for the excited level's tabulated quadrupole moment Q of −132 mb (Stone, IAEA, INDC(NDS)-0833, 2021). A site's number counts its element's sites in the structure's order.", "The isomer shift is against CaSnO₃ or SnO₂, from the density at the nucleus by a straight line that is fitted to the measured shifts of 27 sites. How well it ranks similar crystals hasn't been tested.", "Spin–orbit coupling is left out, which can move the gradients at and beside Sn. In our tests it moved some heavy elements' by next to nothing, and Bi's in Bi₂Se₃ by over half.", "The remaining notes are on the crystal's structure and ground state.", "r²SCAN puts grey tin, the reference for Sn, about 0.1 eV per atom too far below white tin, the metal (against the real difference in Mehl et al., arXiv:2010.07168). So a metal's formation energy can be about 0.1 eV too high for each Sn atom, as our fit to measured intermetallics also finds, with a wide scatter. That changes its energy above the hull only where elemental Sn is a competing phase."], "values": {"sites": {"Sn1": {"isomer_shift_mm_per_s": 2.62, "quadrupole_splitting_mm_per_s": -1.34, "Vzz_1e21_V_per_m2": 16.1, "asymmetry": 0, "Vzz_axis": "along c"}, "Sn2": {"isomer_shift_mm_per_s": 2.75, "quadrupole_splitting_mm_per_s": -0.21, "Vzz_1e21_V_per_m2": 2.54, "asymmetry": 0, "Vzz_axis": "along c"}, "Sn3": {"isomer_shift_mm_per_s": 2.68, "quadrupole_splitting_mm_per_s": -0.76, "Vzz_1e21_V_per_m2": 9.16, "asymmetry": 0.12, "Vzz_axis": "at right angles to c"}}, "mean_isomer_shift_mm_per_s": 2.68}, "structure": {"cell": {"a": 4.71, "c": 9.423}, "sites": [["Ca", "1a", 0, 0, 0], ["Mg", "1b", 0, 0, 0.5], ["Sn", "1c", 0.5, 0.5, 0], ["Sn", "1d", 0.5, 0.5, 0.5], ["Sn", "4i", 0, 0.5, 0.2586]], "relaxed_in": "r²SCAN", "starting_structure": "a calculated one from the Alexandria database"}, "ground_state": {"method": "r²SCAN", "program": "dft", "energy_above_hull_meV_per_atom": 135, "magnetic_order": "none"}, "notes_on_the_results": {"notes": ["At Sn2, a coarser mesh of k-points changes the quadrupole splitting by 0.03 mm/s.", "By Löwdin's projections, Sn1's valence shell holds 1.60 s and 2.56 p electrons, of which the p orbital along the axis of Vzz holds 0.71 electrons, and the two across it 0.93 each on average; Sn2's valence shell holds 1.69 s and 2.64 p electrons, of which the p orbital along the axis of Vzz holds 0.77 electrons, and the two across it 0.93 each on average; Sn3's valence shell holds 1.65 s and 2.62 p electrons, of which the p orbital along the axis of Vzz holds 0.74 electrons, and the two across it 0.94 each on average. These counts move charge from anions to cations, so they compare only between sites with like neighbours, and to about 0.03 electron. In our tests such counts followed large changes of a gradient, but not always those of about 10%. In a few test crystals an s electron was worth about +3.6 mm/s of shift, and a p electron −0.4."]}, "run_times": {"this_property": ["r²SCAN single point with electric field gradients (8 atoms, 1,960 k-points): 11 s on 16 vCPUs (AMD EPYC).", "r²SCAN single point with electric field gradients (8 atoms, 968 k-points): 22 s on 4 vCPUs (Intel Xeon).", "r²SCAN single point (8 atoms, 432 k-points): 17 s on 4 vCPUs (AMD EPYC).", "Together these used 5.5 vCPU-minutes."]}}